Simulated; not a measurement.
{"formula": "Na2UF6", "space_group": "P-3", "property": "electronic permittivity and Born charges", "method": {"name": "HSE06 perturbation theory, with the ions held, on the structure from r²SCAN+U (U = 1 eV on uranium), in its magnetic order and averaged over that order's domains", "program": "dft", "known_error": "In our tests of HSE06 on 15 magnetic insulators, beside four in which it gave no value or didn't finish, the electronic permittivity was typically 6% from the measured one, and no crystal's mean error was much over 10%, except in two compounds of Eu, whose values were 20 and 51% too high."}, "notes": ["The indices and the reflectance, at normal incidence, hold well below the gap and above the vibrations, and the polarisability is by Clausius and Mossotti's relation.", "Tensors have x along a and y in the plane of a and b, and a Born tensor is that of the atom at its site's listed position, with a row for each direction of the field. An element's sites are numbered in the structure's order.", "The structure's stability wasn't tested in HSE06.", "The values leave out spin–orbit coupling.", "The remaining notes are on the crystal's structure and ground state.", "The ground state's moments on uranium are the spins alone, without the orbital moments that spin–orbit coupling brings. The real moments on uranium, and their order, may be quite different, or they may vanish.", "In our tests on UO₂, CeO₂ and CeF₃, the gap in r²SCAN+U was about 1 to 3 eV too narrow (against the measured gaps in Chen and Kaltsoyannis, J. Phys. Chem. C 126, 11426, 2022; Lukens et al., Chemical Science, 2023; and Itoh et al., Journal of Luminescence, 2009).", "With spin–orbit coupling a gap in r²SCAN+U is usually too narrow, so it needn't be nearer the real one than the gap without.", "r²SCAN+U can choose the wrong magnetic order, or give one to a crystal that really has none."], "caution": "The crystal's structure or ground state is in some doubt; see the notes after the results.", "structure": {"cell": {"a": 6.085, "c": 7.165}, "sites": [["Na", "1a", 0, 0, 0], ["Na", "1b", 0, 0, 0.5], ["Na", "2d", "1/3", "2/3", 0.1255], ["U", "2d", "1/3", "2/3", 0.6428], ["F", "6g", 0.0841, 0.3917, 0.393], ["F", "6g", 0.0925, 0.384, 0.8559]], "relaxed_in": "r²SCAN+U (U = 1 eV on uranium)", "starting_structure": "a measured one from the Crystallography Open Database"}, "values": {"electronic_permittivity": 2.29, "refractive_index": 1.51, "principal_refractive_indices": [1.513, 1.514, 1.514], "birefringence": 0.0, "reflectance_below_the_gap": 0.042, "electronic_polarisability_Å3_per_formula_unit": 8.25, "electronic_permittivity_tensor": [[2.29, 0, 0], [0, 2.29, 0], [0, 0, 2.29]], "born_charges_e": [{"site": "Na1", "mean": 1.23, "tensor": [[1.22, 0.09, 0], [-0.09, 1.22, 0], [0, 0, 1.24]]}, {"site": "Na2", "mean": 1.08, "tensor": [[1.23, -0.03, 0], [0.03, 1.23, 0], [0, 0, 0.8]]}, {"site": "Na3", "mean": 1.14, "tensor": [[1.04, -0.03, 0], [0.03, 1.04, 0], [0, 0, 1.33]]}, {"site": "U", "mean": 4.9, "tensor": [[4.91, 0, 0], [0, 4.91, 0], [0, 0, 4.89]]}, {"site": "F1", "mean": -1.22, "tensor": [[-1.63, -0.33, -0.36], [-0.32, -1.02, -0.34], [-0.31, -0.32, -1.01]]}, {"site": "F2", "mean": -1.18, "tensor": [[-0.89, -0.23, 0.22], [-0.24, -1.24, 0.54], [0.22, 0.54, -1.4]]}]}, "ground_state": {"method": "r²SCAN+U", "program": "dft", "energy_above_hull_meV_per_atom": 0, "magnetic_order": "antiferromagnetic", "kind_of_order_is_decided_in_this_method": false}, "notes_on_the_results": {"notes": ["The remaining notes are on the crystal's structure and ground state.", "The crystal's relaxation began in space group P3 with 18 atoms in the primitive cell, and ended within 0.03 Å of the higher symmetry of space group P-3.", "The magnetic order is undecided, since the lowest states are too close to rank with confidence.", "The gap depends on the order: in r²SCAN+U and on the same k-points, another state, with a net moment of 2.0 μB per formula unit, has a gap that is 0.14 eV narrower."]}, "run_times": {"this_property": ["HSE06 single point (18 atoms, 18 k-points, spin-polarised): 5.5 min on 16 vCPUs (AMD EPYC).", "HSE06 DFPT permittivity and Born charges with their ground state (18 atoms, 18 k-points, spin-polarised): 27 min on 16 vCPUs (AMD EPYC).", "Together these used 8.7 vCPU-hours."]}}